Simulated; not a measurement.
{"formula": "FeBr2", "space_group": "P-3m1", "property": "a calculation that gave no result", "of": "relaxed structure and ground state", "method": {"name": "vdW-DF2", "program": "VASP 6.6.1", "in_general": "The crystal is relaxed with density functional theory in VASP, a plane-wave PAW code, using vdW-DF2, a nonlocal van der Waals functional, with spin. DFT starts from a learned potential's guess (PET-MAD or PET-OMat) where that lies near the starting structure, and from the starting structure too where the guess goes far. A few collinear magnetic orders are tried wherever a moment survives, and the relaxation keeps the starting symmetry unless such an order lowers it. All this is at 0 K, for perfectly ordered crystals, without zero-point energy, spin–orbit coupling or a Hubbard U. VASP gives the energies, forces and stresses, and our own optimiser moves the atoms and the cell, with the stress corrected for the finite cutoff."}, "notes": ["Its times may leave out other runs that it had begun."], "structure": {"relaxed_in": null, "starting_structure": "a measured one from the Crystallography Open Database", "before_relaxation": {"space_group": "P-3m1", "cell": {"a": 3.776, "c": 6.227}, "sites": [["Fe", "1a", 0, 0, 0], ["Br", "2d", "1/3", "2/3", 0.2381]]}}, "notes_on_the_results": {"notes": ["The electrons settled in another state when the bands were calculated."]}, "run_times": {"this_calculation": ["VASP, vdW-DF2 single point, 33 runs: from 19 s (3 atoms, 75 k-points, spin-polarised, light settings) to 24 min (3 atoms, 120 k-points, spin-polarised, light settings) on 16 vCPUs, summing to 2.3 h.", "The learned potential PET-OMat, finite-difference Hessian to precondition DFT's relaxation, 8 runs: from 9 s (12 atoms) to 11 s (3 atoms) on 4 vCPUs, summing to 79 s.", "VASP, vdW-DF2 relaxation, 8 runs (spin-polarised): from 1.8 min (3 atoms, 144 k-points, 4 steps) to 3.5 h (12 atoms, 100 k-points, 10 steps) on 16 vCPUs, summing to 4.8 h.", "VASP, vdW-DF2 single point with band energies, 2 runs (6 atoms, 128 k-points, bands at 400 k-points, spin-polarised): 7.0 to 9.2 min each on 16 vCPUs.", "Together these used 118 vCPU-hours."]}}